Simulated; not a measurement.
{"material": "amorphous SiO₂/largely crystalline HfO₂ with an oxide layer of Tm", "family": "dipole layers between amorphous silica and largely crystalline hafnia", "design": {"dopant": "Tm", "codopant": null, "share": 50}, "added_cations_1e14_per_cm2": {"Tm": 7.26}, "method": "Learned potentials made this structure. NEP89 quenched the two films, and PET-MAD relaxed them, and then, with every mass set to 25 u, melted the middle of the stack at 5000 K, held it at 3200 K for 4.5 ps, cooled it to 1400 K in 9 ps and then to 100 K, and relaxed it. r²SCAN in our DFT code at 500 eV (PAW, Γ point, dipole correction) then relaxed it for up to 12 steps, towards 0.12 eV/Å. Atoms tagged 0 stayed where the potentials put them, and those tagged 2 moved as one body. The undoped stacks' and crystalline oxides' values were calculated beforehand in our DFT code, with the same PAW files. A threshold shift is the vacuum step of a blank, which is the same stack with a layer of HfO₂, less this stack's. The learned potential is poor for open 4f shells, so it melted Lu in place of Tm, and only the DFT relaxation tells the two apart. There Tm is trivalent, with its 4f electrons held in the core, so their levels are left out of the gap.", "check_against_measurements": "This method missed its check: for six elements, differences between mean shifts were 0.32 V off, where 0.25 was allowed and predicting no change gives 0.44. That supports a large change's direction, and not its size. The other quantities are unchecked. No measured shift was compared for Tm.", "limits": "There is no silicon channel, gate metal or fixed charge, and the layer was put at the interface by hand. The potentials have no explicit long-range electrostatics. PET-MAD's energies favour large dipoles more than r²SCAN's do, so it probably exaggerates differences between layers. The slab's free faces can set its gap. The melt's height is fixed by an assumed volume for each oxide, which the added thickness mostly repeats.", "note": "This is one small glass. Its step scatters from glass to glass by 0.6 to 1.2 V, depending on the layer, so only the mean of many is a prediction. A state's shares are as our DFT code divides it among the atoms, and another division would give other shares.", "caution": "Some of these results are doubtful; see the notes after them.", "zero_of_the_shifts": "The blank only adds HfO₂ to HfO₂, which should shift nothing, yet its vacuum step lies 0.26 ± 0.05 V from that of the stack with no layer, for an unknown cause. So the zero of these shifts is unsure by about that much, and those from the blank were mostly more negative than the measured ones.", "threshold_shift_of_all_cells_V": {"mean": -0.266, "standard_error": 0.083, "cells": 126, "mean_from_the_stack_with_no_layer": -0.01}, "r2SCAN": {"vacuum_step_hafnia_less_silica_eV": -1.793, "slab_gap_eV": 4.388, "highest_filled_state_shares": {"O": 0.95, "Si": 0.0, "Hf": 0.05, "Tm": 0.0}, "lowest_empty_state_shares": {"O": 0.48, "Si": 0.02, "Hf": 0.45, "Tm": 0.04}, "threshold_shift_V": 0.2, "largest_force_left_eV_per_angstrom": 0.088, "dopants": {"Tm": {"effective_coordination_number": 5.15, "oxygen_bond_angstrom": 2.202, "share_of_its_oxygens_on_Si": 0.61, "share_of_its_oxygens_on_Hf": 0.58}}, "Si_O_Si_bridges": 36, "oxygens_on_one_Si": 23, "O_O_bonds": 0}, "structure_from_the_learned_potentials": {"cell_angstrom": [10.5, 10.5, 29.0], "elements": "O O O Si O Si O Si O O O Si Si O Si O Si O O Si O O O Si Si O O O Si Si O Si O Si O Si O Si O Si O O Si O Si O O O O Si O O O O O O O O O O Si O Si O Si O O O O O Si O O O O O Hf O Hf Hf Hf Hf O O O O Hf O O Hf O O Hf O O Hf O O Hf O O O Hf O O O O Hf O Hf Hf O O O Hf O Hf O Hf O Hf O O Hf O O O O O O O O O O Hf Hf O Hf O Hf O O Hf O Tm O O O O Tm Tm O Tm Tm O Tm O O O O Tm Tm O O", "tags": "00010110010111000001011011011100011010101001101101001010110000110101000111112111221121212222221222112111212122122211121211122221211211212212211211111111111111111111", "positions_angstrom": [[5.747, 2.725, 7.624], [1.735, 3.892, 5.655], [0.318, 4.396, 7.802], [6.45, 2.823, 9.074], [6.294, 5.914, 7.484], [5.163, 3.814, 11.649], [0.768, 8.209, 12.818], [0.259, 4.372, 6.175], [9.318, 0.576, 5.394], [7.119, 1.43, 9.531], [5.131, 6.697, 5.388], [8.021, 0.327, 10.364], [10.494, 4.188, 9.329], [4.005, 4.913, 14.332], [8.843, 1.992, 6.054], [10.344, 5.91, 5.771], [7.461, 5.685, 8.586], [9.013, 8.357, 6.034], [1.593, 8.544, 7.758], [3.651, 8.04, 15.165], [6.5, 4.325, 5.433], [4.19, 9.534, 15.606], [9.114, 0.211, 19.637], [5.953, 2.95, 6.035], [9.777, 7.757, 13.048], [8.882, 3.933, 13.45], [3.918, 0.04, 8.621], [5.324, 3.287, 10.128], [8.432, 8.714, 15.6], [3.26, 8.856, 8.647], [9.634, 3.344, 5.564], [9.035, 6.769, 6.236], [1.346, 0.962, 8.426], [8.797, 5.09, 14.568], [6.212, 3.008, 12.593], [6.416, 5.857, 5.855], [9.551, 0.552, 9.913], [2.049, 9.017, 6.275], [1.498, 4.564, 13.26], [10.226, 0.905, 8.457], [7.232, 6.596, 9.922], [4.352, 7.884, 7.727], [3.193, 3.701, 6.384], [0.166, 2.779, 9.975], [7.519, 7.853, 10.907], [0.735, 9.336, 5.418], [8.947, 7.609, 11.686], [5.389, 5.38, 11.835], [9.304, 1.963, 7.623], [1.673, 1.333, 13.921], [8.743, 6.346, 7.808], [9.842, 10.011, 7.73], [4.925, 5.841, 18.204], [4.4, 3.028, 5.47], [7.845, 0.533, 11.945], [3.531, 5.275, 6.864], [3.054, 8.588, 10.209], [3.642, 3.437, 12.146], [7.236, 1.981, 5.719], [2.794, 10.474, 6.383], [9.833, 9.723, 6.13], [7.792, 6.409, 5.28], [2.954, 3.993, 13.515], [0.951, 0.946, 15.328], [3.943, 6.858, 6.491], [10.267, 5.231, 10.465], [7.516, 4.09, 8.903], [0.763, 1.755, 12.728], [2.828, 7.73, 5.677], [3.059, 2.506, 7.506], [2.815, 0.906, 7.735], [8.808, 10.08, 16.437], [0.199, 5.377, 18.327], [3.931, 8.488, 18.108], [7.488, 8.553, 18.168], [0.716, 8.031, 18.005], [0.511, 5.599, 23.289], [3.792, 3.32, 18.0], [1.982, 4.084, 18.416], [0.575, 1.362, 19.541], [2.262, 8.264, 22.185], [7.51, 5.6, 23.289], [0.319, 0.128, 17.844], [6.506, 8.046, 12.217], [7.512, 6.852, 21.706], [9.29, 2.913, 19.982], [9.261, 8.263, 22.188], [5.812, 2.701, 20.053], [7.509, 4.128, 21.902], [5.758, 3.012, 22.191], [0.51, 9.378, 21.902], [9.259, 4.452, 23.717], [7.512, 0.348, 23.295], [7.509, 1.602, 21.714], [2.766, 2.568, 14.471], [0.511, 0.347, 23.296], [5.765, 9.7, 23.717], [2.261, 4.45, 23.719], [9.764, 1.364, 16.359], [5.322, 3.053, 15.693], [7.513, 9.381, 21.898], [7.696, 5.087, 18.624], [9.129, 4.016, 18.109], [3.982, 0.822, 17.214], [5.756, 1.644, 23.668], [6.842, 8.735, 15.372], [2.259, 6.892, 23.657], [0.771, 6.866, 19.674], [5.76, 6.895, 23.659], [4.009, 5.6, 23.287], [4.231, 1.191, 15.257], [4.007, 4.127, 21.899], [9.259, 9.699, 23.72], [9.262, 1.642, 23.668], [4.0, 7.053, 19.505], [9.376, 7.802, 19.946], [4.392, 4.888, 16.509], [2.258, 1.64, 23.67], [9.404, 9.138, 18.319], [5.758, 4.454, 23.713], [4.167, 1.676, 19.2], [7.146, 5.168, 14.707], [5.673, 7.939, 20.126], [2.258, 3.01, 22.194], [0.51, 6.851, 21.704], [4.011, 6.852, 21.704], [2.263, 9.698, 23.715], [8.515, 1.815, 14.941], [9.263, 6.893, 23.661], [2.418, 0.469, 19.303], [2.253, 8.12, 20.119], [0.51, 1.6, 21.712], [2.414, 5.619, 19.619], [2.405, 5.13, 16.672], [9.259, 3.012, 22.193], [6.934, 2.879, 14.374], [4.008, 1.601, 21.712], [5.763, 8.264, 22.185], [9.484, 4.704, 16.017], [4.013, 0.347, 23.295], [4.015, 9.38, 21.901], [8.256, 2.201, 17.689], [7.495, 1.572, 19.569], [0.511, 4.127, 21.902], [5.679, 9.385, 17.385], [2.126, 7.981, 15.718], [9.258, 7.624, 16.416], [5.926, 0.472, 18.88], [3.822, 7.912, 13.528], [5.55, 6.438, 13.557], [0.015, 3.616, 12.086], [9.67, 6.413, 14.047], [7.373, 6.9, 19.512], [0.618, 6.507, 16.278], [0.468, 2.689, 17.838], [6.98, 9.864, 13.354], [5.948, 0.927, 14.376], [4.67, 6.886, 15.721], [7.543, 9.259, 10.077], [2.095, 2.831, 20.026], [2.555, 8.972, 12.206], [2.308, 9.672, 17.488], [2.852, 0.236, 13.612], [8.955, 8.883, 14.016]]}, "structure_after_r2SCAN": {"cell_angstrom": [10.5, 10.5, 29.0], "elements": "O O O Si O Si O Si O O O Si Si O Si O Si O O Si O O O Si Si O O O Si Si O Si O Si O Si O Si O Si O O Si O Si O O O O Si O O O O O O O O O O Si O Si O Si O O O O O Si O O O O O Hf O Hf Hf Hf Hf O O O O Hf O O Hf O O Hf O O Hf O O Hf O O O Hf O O O O Hf O Hf Hf O O O Hf O Hf O Hf O Hf O O Hf O O O O O O O O O O Hf Hf O Hf O Hf O O Hf O Tm O O O O Tm Tm O Tm Tm O Tm O O O O Tm Tm O O", "tags": "00010110010111000001011011011100011010101001101101001010110000110101000111112111221121212222221222112111212122122211121211122221211211212212211211111111111111111111", "positions_angstrom": [[5.747, 2.725, 7.624], [1.735, 3.892, 5.655], [0.318, 4.396, 7.802], [6.44, 2.834, 9.062], [6.294, 5.914, 7.484], [5.029, 3.804, 11.543], [0.752, 8.172, 12.736], [0.259, 4.372, 6.175], [9.318, 0.576, 5.394], [7.124, 1.449, 9.494], [5.131, 6.697, 5.388], [8.013, 0.354, 10.323], [10.514, 4.196, 9.323], [3.991, 4.877, 14.191], [8.843, 1.992, 6.054], [10.344, 5.91, 5.771], [7.461, 5.685, 8.586], [9.013, 8.357, 6.034], [1.593, 8.544, 7.758], [3.63, 8.022, 14.997], [6.5, 4.325, 5.433], [4.143, 9.52, 15.437], [9.047, 0.144, 19.453], [5.953, 2.95, 6.035], [9.755, 7.724, 12.898], [8.749, 3.883, 13.311], [3.918, 0.04, 8.621], [5.245, 3.248, 10.047], [8.381, 8.602, 15.452], [3.263, 8.854, 8.611], [9.634, 3.344, 5.564], [9.035, 6.769, 6.236], [1.346, 0.962, 8.426], [8.717, 5.076, 14.406], [6.076, 3.018, 12.503], [6.416, 5.857, 5.855], [9.557, 0.553, 9.91], [2.049, 9.017, 6.275], [1.417, 4.539, 13.266], [10.226, 0.905, 8.457], [7.194, 6.603, 9.89], [4.352, 7.884, 7.727], [3.193, 3.701, 6.384], [0.185, 2.78, 9.949], [7.506, 7.886, 10.81], [0.735, 9.336, 5.418], [8.963, 7.657, 11.514], [5.242, 5.372, 11.678], [9.304, 1.963, 7.623], [1.692, 1.278, 13.84], [8.743, 6.346, 7.808], [9.842, 10.011, 7.73], [5.02, 5.855, 18.034], [4.4, 3.028, 5.47], [7.829, 0.586, 11.895], [3.531, 5.275, 6.864], [3.074, 8.533, 10.154], [3.501, 3.42, 12.024], [7.236, 1.981, 5.719], [2.794, 10.474, 6.383], [9.833, 9.723, 6.13], [7.792, 6.409, 5.28], [2.892, 3.971, 13.434], [1.061, 0.77, 15.255], [3.943, 6.858, 6.491], [10.238, 5.229, 10.452], [7.516, 4.09, 8.903], [0.692, 1.708, 12.724], [2.828, 7.73, 5.677], [3.059, 2.506, 7.506], [2.815, 0.906, 7.735], [8.824, 9.971, 16.241], [0.185, 5.306, 18.095], [3.833, 8.446, 17.873], [7.459, 8.475, 17.933], [0.667, 7.979, 17.756], [0.481, 5.551, 23.039], [3.803, 3.315, 17.795], [1.967, 4.037, 18.174], [0.55, 1.33, 19.321], [2.232, 8.216, 21.934], [7.479, 5.552, 23.039], [0.261, 0.07, 17.686], [6.5, 8.025, 12.114], [7.481, 6.804, 21.455], [9.293, 2.853, 19.739], [9.23, 8.215, 21.937], [5.792, 2.67, 19.814], [7.478, 4.08, 21.651], [5.727, 2.964, 21.941], [0.479, 9.33, 21.651], [9.228, 4.404, 23.466], [7.481, 0.3, 23.045], [7.478, 1.553, 21.463], [2.73, 2.55, 14.388], [0.48, 0.299, 23.045], [5.734, 9.652, 23.466], [2.23, 4.402, 23.468], [9.758, 1.262, 16.154], [5.346, 3.034, 15.54], [7.482, 9.333, 21.648], [7.669, 4.936, 18.405], [9.133, 3.946, 17.851], [4.002, 0.796, 17.045], [5.725, 1.596, 23.417], [6.796, 8.691, 15.215], [2.228, 6.844, 23.406], [0.741, 6.813, 19.424], [5.73, 6.847, 23.409], [3.978, 5.552, 23.037], [4.24, 1.2, 15.117], [3.976, 4.078, 21.649], [9.228, 9.651, 23.469], [9.231, 1.594, 23.417], [3.957, 7.037, 19.271], [9.326, 7.704, 19.711], [4.426, 4.867, 16.351], [2.227, 1.592, 23.42], [9.354, 9.077, 18.155], [5.727, 4.406, 23.463], [4.158, 1.644, 18.984], [7.086, 5.182, 14.578], [5.63, 7.938, 19.868], [2.228, 2.961, 21.944], [0.479, 6.803, 21.454], [3.98, 6.804, 21.454], [2.232, 9.65, 23.464], [8.537, 1.698, 14.721], [9.232, 6.845, 23.411], [2.389, 0.455, 19.064], [2.198, 8.078, 19.881], [0.48, 1.552, 21.462], [2.401, 5.583, 19.364], [2.432, 5.131, 16.484], [9.228, 2.964, 21.943], [6.941, 2.816, 14.207], [3.977, 1.553, 21.462], [5.732, 8.216, 21.935], [9.46, 4.644, 15.803], [3.982, 0.299, 23.044], [3.984, 9.332, 21.65], [8.272, 2.109, 17.446], [7.477, 1.529, 19.331], [0.48, 4.079, 21.652], [5.622, 9.318, 17.211], [2.098, 7.944, 15.504], [9.186, 7.462, 16.202], [5.921, 0.424, 18.681], [3.824, 7.905, 13.366], [5.512, 6.42, 13.398], [-0.033, 3.57, 12.049], [9.62, 6.335, 13.813], [7.277, 6.781, 19.235], [0.612, 6.439, 16.053], [0.471, 2.629, 17.585], [6.964, 9.839, 13.246], [5.949, 0.904, 14.257], [4.649, 6.876, 15.554], [7.504, 9.304, 10.011], [2.064, 2.808, 19.795], [2.521, 8.989, 12.098], [2.237, 9.676, 17.212], [2.904, 0.264, 13.431], [8.914, 8.806, 13.873]]}, "notes_on_the_results": {"known_limit": "Where our DFT code holds a lanthanide's 4f shell in the core, it uses pslibrary's PAW files with an added f projector. That projector was set by agreement with VASP, so a repeat in VASP isn't wholly independent. "}, "run_times": ["melt and quench of 2 cells with the learned potential PET-MAD, 64 runs (164 atoms): 2,026 to 4,630 s each on 4 vCPUs (AMD EPYC, Intel Xeon).", "r²SCAN relaxation in our DFT code, 127 runs (164 atoms): 117 to 1,345 s each on 16 vCPUs (AMD EPYC, Intel Xeon).", "HSE06 single point in our DFT code, 4 runs (164 atoms): 503 to 930 s each on 16 vCPUs (AMD EPYC, Intel Xeon)."]}